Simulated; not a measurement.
{"formula": "Mn2AgAu6", "space_group": "C2/m", "property": "orbital make-up of the electronic states", "method": {"name": "r²SCAN, with Löwdin's projections of the states", "program": "our DFT code", "known_error": "In our tests on 61 crystals, our DFT code and VASP agreed within 0.05 eV on a centre and 1 point on a share nine times in ten, but another choice of orbitals often changes a share by 10 to 60% of itself, and typically moves a centre by 0.1 eV, or by 0.3 for an early metal's d and 0.7 for a metal's p."}, "notes": ["Our DFT code projects the states on free atoms' orbitals, made orthogonal by Löwdin's method, and our own script averages over energy, so counts and shares are approximate.", "A shell's centre is the mean energy of the middle 80% of its filled states, over all its element's atoms, and its marks are the means around their 10% and 90% points. Its count includes its share of the bonds, so a formally empty shell has one too.", "Energies are from the Fermi level, and states are counted down to −12 eV. A shell may have gaps between its marks, so its centre is a mean and needn't be a level. Weight in a distant band can pull a mark far out, and the centre too.", "Densities of states are of both spins, and are converged to about 5%, except beside narrow peaks and in dips. Those at the Fermi level are averaged over about 0.1 eV, so beside a steep edge they take in its tail.", "These states are calculated without spin–orbit coupling, which would split Au 5d.", "The remaining notes are on the crystal's structure and ground state.", "r²SCAN can give a metal moments that are too large, or that the real one lacks, and can choose the wrong order."], "caution": "Some of these results are doubtful; see the notes after them.", "values": {"filled_shells": {"Mn 3d": {"electrons_per_atom": 5.4, "centre_eV": -3.57, "lower_mark_eV": -5.6, "upper_mark_eV": -2.0}, "Ag 4d": {"electrons_per_atom": 9.8, "centre_eV": -5.0, "lower_mark_eV": -6.5, "upper_mark_eV": -3.1}, "Au 5d": {"electrons_per_atom": 9.7, "centre_eV": -4.62, "lower_mark_eV": -6.5, "upper_mark_eV": -2.7}}, "states_at_the_fermi_level_per_eV_per_atom": 0.29, "mean_states_per_eV_per_atom_in_ranges_from_the_fermi_level": {"−1.5 to 0 eV": 0.31, "−0.3 to 0 eV": 0.31, "0 to 0.3 eV": 0.26, "0 to 1.5 eV": 0.4}, "shares_at_the_fermi_level_percent": {"Mn 3d": 22, "Au 5d": 15, "Ag 4d": 2, "the rest": 61}, "states_at_the_fermi_level_per_eV_per_atom_of_its_element": {"Mn 3d": 0.29, "Ag 4d": 0.048, "Au 5d": 0.067}}, "structure": {"cell": {"a": 12.405, "b": 3.995, "c": 6.523, "beta": 108.56}, "sites": [["Mn", "4i", 0.4407, 0, 0.6621], ["Ag", "2a", 0, 0, 0], ["Au", "4i", 0.1045, 0, 0.6638], ["Au", "4i", 0.2185, 0, 0.3354], ["Au", "4i", 0.3377, 0, -0.0005]], "relaxed_in": "r²SCAN", "starting_structure": "a calculated one from the Alexandria database"}, "ground_state": {"method": "r²SCAN", "program": "our DFT code", "energy_above_hull_meV_per_atom": 41, "magnetic_order": "antiferromagnetic"}, "notes_on_the_results": {"notes": ["Within 1.5 eV of the Fermi level the density of states, per eV and atom and averaged over about 0.1 eV, is highest (0.78) at the upper end of that range. Within 1.5 eV of the Fermi level it is lowest (0.26) at +0.20 eV.", "The rest of the states lies in shells that aren't named, such as most elements' outer s, or in no orbital, as between the atoms. At the Fermi level it is so large that the named shells are a poor description. Most metals' empty p shells aren't projected on, so their neighbours' counts and shares take in part of that weight."]}, "run_times": {"this_property": ["Our DFT code, r²SCAN single point with density of states (18 atoms, 162 k-points, 1,122-point k-mesh for the density of states, spin-polarised): 4.7 min on 16 vCPUs (Intel Xeon)."]}}